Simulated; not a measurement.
{"molecule": "Rh(C5Me5)(C2H4)", "what": "How (ethylene)(pentamethylcyclopentadienyl)rhodium ionises, takes up an electron and breaks into ions, in the gas", "formula": "C12H19Rh", "ligands": {"C5Me5": "pentamethylcyclopentadienyl", "C2H4": "ethylene"}, "about": "Each species is calculated as one molecule in vacuum, in its lowest form found. Molecules are chosen to fill series, and some have never been made.", "series": ["The ions of Rh(C2H4)X, in the gas", "The ions of Rh(C5Me5)L (L neutral), in the gas", "The ions of Rh(C5Me5)(C2H4)ₙ, in the gas", "Ions by the loss of X from Rh(C2H4)X, in the gas", "Ions by the loss of C5Me5 from Rh(C5Me5)L (L neutral), in the gas", "Ions by the loss of C5Me5 from Rh(C5Me5)(C2H4)ₙ, in the gas", "Ions by the loss of C2H4 from Rh(C2H4)X, in the gas", "Ions by the loss of L from Rh(C5Me5)L (L neutral), in the gas"], "method": {"program": "PySCF 2.15.1, with density fitting. Our own code converges most of its orbitals, by direct minimisation, moves the atoms, and does some of its sums in a faster order.", "structures": "Relaxed in ωB97X-D3(BJ) and def2-TZVP (def2-SVP on C and H past 12 atoms), with core potentials beyond Kr, and with diffuse s and p functions for an anion. Differences of its forces gave the harmonic vibrations. Hirshfeld's charges and spins rest on spherical, spin-restricted Hartree–Fock atoms in their ground configurations, with fractional fillings.", "search": "A neutral's shapes, conformers and spins were searched with the learned potential OrbMol-v2, and then with DFT. Each ion was relaxed in its likely spins, first in def2-SVP, from the neutral's structure, from forms that the potential proposed and, with up to 8 atoms, from stretched and bent ones. It's the lowest form that any start reached, even if its bonds changed. Other isomers weren't searched for, and may lie lower.", "energies": "Differences of single points on those structures, with all electrons and scalar relativity (X2C), in x2c-TZVPPall with diffuse s, p and d functions (on H, x2c-TZVPall with a diffuse s). Each electronic state is the lowest found in ωB97X-D3(BJ), and the other methods start from it. Open shells are unrestricted, and so is a singlet where that was found to lower it. The main method is ωB97M-V, whose VV10 term is added after convergence, and B2GP-PLYP is a double hybrid. Each species has the spin that is lowest in ωB97M-V, unless all three other functionals put another lower. PBE0, and r²SCAN more so, tend to spread a hole or an extra electron too widely, which makes such ions too stable. An anion counts only if it holds its electron, in ωB97M-V and at its own structure, since the energy of one that doesn't depends on the basis.", "shared_terms": "Every method's value includes the same spin–orbit shift, from two-component X2C with Boettger's screening, in a split-valence basis, with 30% exact and 70% non-collinear Slater exchange, whose spin part is scaled where a transition metal's spin would otherwise change. In tests that scaling itself lowered a state by up to 0.14 eV (2% of an ionisation energy), and which states had it isn't recorded. The shift can also miss much of a degenerate level's lowering, which matters most in small radicals of heavy metals. Adiabatic values and thresholds are for 0 K, with the same unscaled zero-point energies. Vertical ones have none. An affinity is positive where the anion lies below the neutral.", "neutrals_whose_search_was_refined_in_PBE0-D3(BJ)_in_dft": ["Rh(C5Me5)(C2H4)", "C5Me5", "Rh(C5Me5)", "C2H4"]}, "checks_against_measurements": ["On 24 measured vertical ionisation energies of transition metals' compounds (d⁰ and d¹⁰ halides and oxides, metallocenes and two carbonyls), ωB97M-V is off by a mean of 0.22 eV (2.3%), which passes the limit of 5% that was set beforehand, as do its trends. It had no case like this one, so this counts as unchecked.", "On 23 measured adiabatic ionisation energies of transition metals' compounds (small oxides, carbonyls, Cp compounds and three monofluorides), ωB97M-V is off by a mean of 0.22 eV (2.9%), which passes the limit of 5% that was set beforehand, as do its trends. It had no case like this one, so this counts as unchecked.", "On 36 measured adiabatic electron affinities of transition metals' compounds (mostly oxides and carbonyls, with only two halides), ωB97M-V is off by a mean of 0.20 eV (9.8%), which passes the limit of 12% that was set beforehand, as do its trends. It had no case like this one, so this counts as unchecked.", "On 14 measured vertical detachment energies (two thirds of them of metal halides' closed-shell anions), ωB97M-V is off by a mean of 0.13 eV (2.7%), but that is too few to judge. It gave no value for 1 more. Its mean signed error is -2.0%, and its largest is 0.22 eV. Its differences between related molecules are 17% off, and 5 of the 5 that are clearly not zero have the right sign. The other methods' mean errors are PBE0-D3(BJ) 11.1% on 14, r²SCAN-D4 15.0% on 14, B2GP-PLYP-D3(BJ) 5.4% on 14, CCSD(T) 1.2% on 14.", "On 16 measured thresholds of dissociative ionisation (of halomethanes, three hydrides and three carbonyls), ωB97M-V is off by a mean of 0.25 eV (2.1%), which passes the limit of 3% that was set beforehand, as do its trends. It had no case like this one, so this counts as unchecked.", "Vertical affinities and the other thresholds have no check of their own."], "check_of_the_search": "120 of these molecules, of up to 25 atoms, were drawn at random and calculated again from other starts, with twice the search. Of 63 main-group ones, 59 kept their ionisation energies and adiabatic affinity within 0.05 eV (about 0.5% of an ionisation energy), and in 1 a value changed by over 0.2 eV or only one search found the ion. Of 57 with a transition metal, 54 kept their ionisation energies and adiabatic affinity within 0.05 eV (about 0.5% of an ionisation energy), and in none a value changed by over 0.2 eV or only one search found the ion.", "check_in_a_second_code": "Psi4 1.11 repeated ωB97M-V's single points for 56 small molecules drawn at random, from its own first guess and with no search for the electronic state. Of 99 adiabatic ionisation energies and affinities, 88 agree within 0.02 eV (about 0.2% of an ionisation energy, or 1% of an affinity), and 9 differ by over 0.1 eV. In 8 of those Psi4's total energies are the higher, as they would be if it stopped in a higher state. The median difference is 0.3 meV. ", "doubts": ["Some of these results are doubtful; see the notes after them."], "ionisation": {"vertical_ionisation_energy": {"eV": {"ωB97M-V": 6.32, "PBE0-D3(BJ)": 6.18, "r²SCAN-D4": 6.09, "B2GP-PLYP-D3(BJ)": 6.28}, "agreement": "They agree on its sign, and span 0.23 eV (4% of ωB97M-V's).", "of_which_eV": {"spin–orbit": 0.0}}, "adiabatic_ionisation_energy": {"eV": {"ωB97M-V": 5.93, "PBE0-D3(BJ)": 5.85, "r²SCAN-D4": 5.82, "B2GP-PLYP-D3(BJ)": 5.98}, "agreement": "They agree on its sign, and span 0.16 eV (3% of ωB97M-V's).", "of_which_eV": {"zero-point": 0.01, "spin–orbit": 0.0}}, "the_ion's_relaxation_from_the_neutral's_structure_in_ωB97M-V_eV": -0.41, "the_orbital_that_is_emptied_in_ωB97M-V": {"percent_on": {"C 2p": 53, "Rh 4d": 39, "H 1s": 6}, "rms_radius_Å": 2.0, "without_that_electron_it_is_a": "doublet"}}, "attachment": {"vertical_electron_affinity": {"eV": {"ωB97M-V": 0.3, "PBE0-D3(BJ)": 0.32, "r²SCAN-D4": 0.39, "B2GP-PLYP-D3(BJ)": 0.34}, "agreement": "They agree on its sign, and span 0.09 eV (30% of ωB97M-V's).", "of_which_eV": {"spin–orbit": 0.0}}, "adiabatic_electron_affinity": {"eV": {"ωB97M-V": 0.78, "PBE0-D3(BJ)": 0.74, "r²SCAN-D4": 0.79, "B2GP-PLYP-D3(BJ)": 0.64}, "agreement": "They agree on its sign, and span 0.15 eV (19% of ωB97M-V's).", "of_which_eV": {"zero-point": 0.12, "spin–orbit": 0.0}}, "anion's_vertical_detachment_energy": {"eV": {"ωB97M-V": 1.1, "PBE0-D3(BJ)": 1.06, "r²SCAN-D4": 1.06, "B2GP-PLYP-D3(BJ)": 1.01}, "agreement": "They agree on its sign, and span 0.09 eV (8% of ωB97M-V's).", "of_which_eV": {"spin–orbit": -0.01}}, "the_ion's_relaxation_from_the_neutral's_structure_in_ωB97M-V_eV": -0.36, "the_extra_electron's_orbital_in_the_relaxed_anion_in_ωB97M-V": {"percent_on": {"Rh 4d": 52, "C 2p": 34, "H 1s": 5, "Rh 5s": 5}, "rms_radius_Å": 1.9, "without_that_electron_it_is_a": "singlet"}}, "breaking": {"a_threshold_is": "The least energy that an electron has to bring, for two parts at rest in their lowest forms. An ion can appear later than that, since no barrier or rate of breaking is calculated, and attachment happens only at the molecule's resonances, which aren't calculated either. A negative threshold means that the step gives out energy. To break a bond into neutrals or an ion pair, an electron usually has to excite the molecule first, which can take several eV more than the energy given. Only the breaks that are listed were calculated, and another, such as one within a ligand or the loss of H2 or HX, may need less.", "breaks": [{"parts": [{"species": "Rh(C2H4)", "name": "(ethylene)rhodium", "spins": {"Rh(C2H4)": "doublet", "Rh(C2H4)⁺": "triplet", "Rh(C2H4)⁻": "singlet"}, "in_ωB97M-V_eV": {"adiabatic ionisation energy": 7.02, "adiabatic electron affinity": 0.3}}, {"species": "C5Me5", "name": "pentamethylcyclopentadienyl radical", "spins": {"C5Me5": "doublet", "C5Me5⁺": "triplet", "C5Me5⁻": "singlet"}, "in_ωB97M-V_eV": {"adiabatic ionisation energy": 6.84, "adiabatic electron affinity": 1.26}}], "thresholds": [{"bond dissociation energy at 0 K": "Rh(C5Me5)(C2H4) → Rh(C2H4) + C5Me5", "eV": {"ωB97M-V": 3.14, "PBE0-D3(BJ)": 3.13, "r²SCAN-D4": 3.28, "B2GP-PLYP-D3(BJ)": 3.67}, "agreement": "They agree on its sign, and span 0.54 eV (17% of ωB97M-V's).", "of_which_eV": {"zero-point": -0.16, "spin–orbit": -0.05}}, {"dissociative ionisation": "e⁻ + Rh(C5Me5)(C2H4) → Rh(C2H4)⁺ + C5Me5 + 2 e⁻", "eV": {"ωB97M-V": 10.17, "PBE0-D3(BJ)": 10.23, "r²SCAN-D4": 10.44, "B2GP-PLYP-D3(BJ)": 10.87}, "agreement": "They agree on its sign, and span 0.70 eV (7% of ωB97M-V's).", "of_which_eV": {"zero-point": -0.13, "spin–orbit": -0.05}, "dissociation_energy_of_Rh(C5Me5)(C2H4)⁺_into_these_in_ωB97M-V_eV": 4.24}, {"dissociative ionisation": "e⁻ + Rh(C5Me5)(C2H4) → Rh(C2H4) + C5Me5⁺ + 2 e⁻", "eV": {"ωB97M-V": 9.98, "PBE0-D3(BJ)": 9.83, "r²SCAN-D4": 9.88, "B2GP-PLYP-D3(BJ)": 10.39}, "agreement": "They agree on its sign, and span 0.56 eV (6% of ωB97M-V's).", "of_which_eV": {"zero-point": -0.14, "spin–orbit": -0.05}, "dissociation_energy_of_Rh(C5Me5)(C2H4)⁺_into_these_in_ωB97M-V_eV": 4.06}, {"dissociative attachment": "e⁻ + Rh(C5Me5)(C2H4) → Rh(C2H4)⁻ + C5Me5", "eV": {"ωB97M-V": 2.84, "PBE0-D3(BJ)": 2.67, "r²SCAN-D4": 2.62, "B2GP-PLYP-D3(BJ)": 3.39}, "agreement": "They agree on its sign, and span 0.77 eV (27% of ωB97M-V's).", "of_which_eV": {"zero-point": -0.18, "spin–orbit": -0.02}, "dissociation_energy_of_Rh(C5Me5)(C2H4)⁻_into_these_in_ωB97M-V_eV": 3.62}, {"dissociative attachment": "e⁻ + Rh(C5Me5)(C2H4) → Rh(C2H4) + C5Me5⁻", "eV": {"ωB97M-V": 1.88, "PBE0-D3(BJ)": 1.93, "r²SCAN-D4": 2.12, "B2GP-PLYP-D3(BJ)": 2.36}, "agreement": "They agree on its sign, and span 0.48 eV (26% of ωB97M-V's).", "of_which_eV": {"zero-point": -0.2, "spin–orbit": -0.05}, "dissociation_energy_of_Rh(C5Me5)(C2H4)⁻_into_these_in_ωB97M-V_eV": 2.66}, {"ion pair": "e⁻ + Rh(C5Me5)(C2H4) → Rh(C2H4)⁺ + C5Me5⁻ + e⁻", "eV": {"ωB97M-V": 8.9, "PBE0-D3(BJ)": 9.03, "r²SCAN-D4": 9.29, "B2GP-PLYP-D3(BJ)": 9.56}, "agreement": "They agree on its sign, and span 0.66 eV (7% of ωB97M-V's).", "of_which_eV": {"zero-point": -0.18, "spin–orbit": -0.05}}]}, {"parts": [{"species": "Rh(C5Me5)", "name": "(pentamethylcyclopentadienyl)rhodium", "spins": {"Rh(C5Me5)": "triplet", "Rh(C5Me5)⁺": "doublet", "Rh(C5Me5)⁻": "quartet"}, "in_ωB97M-V_eV": {"adiabatic ionisation energy": 5.59, "adiabatic electron affinity": 0.49}}, {"species": "C2H4", "name": "ethylene", "spins": {"C2H4": "singlet", "C2H4⁺": "doublet"}, "in_ωB97M-V_eV": {"adiabatic ionisation energy": 10.23}, "notes": ["No form of C2H4⁻ was found that holds its electron and lies less than 1 eV above C2H4, in ωB97X-D3(BJ) and without zero-point energy."]}], "thresholds": [{"bond dissociation energy at 0 K": "Rh(C5Me5)(C2H4) → Rh(C5Me5) + C2H4", "eV": {"ωB97M-V": 1.91, "PBE0-D3(BJ)": 2.1, "r²SCAN-D4": 2.28, "B2GP-PLYP-D3(BJ)": 2.44}, "agreement": "They agree on its sign, and span 0.53 eV (28% of ωB97M-V's).", "of_which_eV": {"zero-point": -0.11, "spin–orbit": 0.0}}, {"dissociative ionisation": "e⁻ + Rh(C5Me5)(C2H4) → Rh(C5Me5)⁺ + C2H4 + 2 e⁻", "eV": {"ωB97M-V": 7.5, "PBE0-D3(BJ)": 7.6, "r²SCAN-D4": 7.71, "B2GP-PLYP-D3(BJ)": 7.86}, "agreement": "They agree on its sign, and span 0.36 eV (5% of ωB97M-V's).", "of_which_eV": {"zero-point": -0.09, "spin–orbit": 0.0}, "dissociation_energy_of_Rh(C5Me5)(C2H4)⁺_into_these_in_ωB97M-V_eV": 1.58}, {"dissociative ionisation": "e⁻ + Rh(C5Me5)(C2H4) → Rh(C5Me5) + C2H4⁺ + 2 e⁻", "eV": {"ωB97M-V": 12.15, "PBE0-D3(BJ)": 12.31, "r²SCAN-D4": 12.45, "B2GP-PLYP-D3(BJ)": 12.72}, "agreement": "They agree on its sign, and span 0.57 eV (5% of ωB97M-V's).", "of_which_eV": {"zero-point": -0.17, "spin–orbit": 0.0}, "dissociation_energy_of_Rh(C5Me5)(C2H4)⁺_into_these_in_ωB97M-V_eV": 6.22}, {"dissociative attachment": "e⁻ + Rh(C5Me5)(C2H4) → Rh(C5Me5)⁻ + C2H4", "eV": {"ωB97M-V": 1.43, "PBE0-D3(BJ)": 1.5, "r²SCAN-D4": 1.53, "B2GP-PLYP-D3(BJ)": 1.85}, "agreement": "They agree on its sign, and span 0.42 eV (29% of ωB97M-V's).", "of_which_eV": {"zero-point": -0.14, "spin–orbit": -0.01}, "dissociation_energy_of_Rh(C5Me5)(C2H4)⁻_into_these_in_ωB97M-V_eV": 2.21}, {"ion pair": "e⁻ + Rh(C5Me5)(C2H4) → Rh(C5Me5)⁻ + C2H4⁺ + e⁻", "eV": {"ωB97M-V": 11.66, "PBE0-D3(BJ)": 11.71, "r²SCAN-D4": 11.7, "B2GP-PLYP-D3(BJ)": 12.13}, "agreement": "They agree on its sign, and span 0.47 eV (4% of ωB97M-V's).", "of_which_eV": {"zero-point": -0.2, "spin–orbit": -0.01}}]}], "notes": ["In ωB97M-V the lowest dissociative ionisation here is e⁻ + Rh(C5Me5)(C2H4) → Rh(C5Me5)⁺ + C2H4 + 2 e⁻, at 7.50 eV. It's the lowest in the other methods too.", "In ωB97M-V the lowest dissociative attachment here is e⁻ + Rh(C5Me5)(C2H4) → Rh(C5Me5)⁻ + C2H4, at 1.43 eV. It's the lowest in the other methods too."]}, "structures": [{"species": "Rh(C5Me5)(C2H4)", "spin": "singlet", "in_ωB97X-D3(BJ)": {"parts": [{"part": "Rh", "count": 1, "Hirshfeld_charge_e": 0.29}, {"part": "C5Me5", "count": 1, "distances_Å": {"Rh–C": [2.055, 2.223, 2.223, 2.255, 2.256]}, "Hirshfeld_charge_e": -0.04}, {"part": "C2H4", "count": 1, "distances_Å": {"Rh–C": [2.063, 2.063]}, "Hirshfeld_charge_e": -0.26}], "angles_degrees": {"C2H4–Rh–C5Me5": [146]}, "zero_point_energy_eV": 7.554, "atoms_Å": "Rh 0.000 0.000 0.000; C -0.537 2.485 2.222; C -0.070 2.087 0.852; C 1.322 1.750 0.531; C 2.438 1.767 1.533; C 1.419 1.487 -0.846; C 2.651 1.201 -1.651; C 0.054 1.530 -1.371; C -0.316 1.382 -2.817; C -0.834 2.035 -0.325; C -2.276 2.400 -0.512; H -0.122 1.820 2.995; H -0.217 3.512 2.466; H -1.633 2.445 2.300; H 2.139 1.278 2.473; H 3.328 1.245 1.153; H 2.732 2.801 1.781; H 2.461 0.424 -2.406; H 3.473 0.847 -1.013; H 2.999 2.105 -2.179; H -1.359 1.054 -2.928; H -0.204 2.343 -3.347; H 0.327 0.643 -3.318; H -2.779 1.701 -1.196; H -2.822 2.379 0.442; H -2.377 3.415 -0.935; C 0.091 -1.801 -1.002; C -1.271 -1.471 -0.689; H 0.462 -1.728 -2.031; H 0.589 -2.584 -0.413; H -1.961 -1.140 -1.475; H -1.769 -2.014 0.127"}}, {"species": "Rh(C5Me5)(C2H4)⁺", "spin": "doublet", "⟨S²⟩_in_ωB97M-V": 0.76, "spins_relaxed": ["doublet", "quartet"], "starts_relaxed": {"by the learned potential": 32, "by DFT": 3}, "in_ωB97X-D3(BJ)": {"parts": [{"part": "Rh", "count": 1, "Hirshfeld_charge_e": 0.43, "Hirshfeld_spin": 0.54}, {"part": "C5Me5", "count": 1, "distances_Å": {"Rh–C": [2.13, 2.135, 2.172, 2.227, 2.229]}, "Hirshfeld_charge_e": 0.49, "Hirshfeld_spin": 0.32}, {"part": "C2H4", "count": 1, "distances_Å": {"Rh–C": [2.189, 2.189]}, "Hirshfeld_charge_e": 0.08, "Hirshfeld_spin": 0.14}], "angles_degrees": {"C2H4–Rh–C5Me5": [138]}, "zero_point_energy_eV": 7.566, "atoms_Å": "Rh 0.000 0.000 0.000; C -0.849 2.460 2.113; C -0.262 2.066 0.795; C 1.128 1.777 0.534; C 2.224 1.824 1.555; C 1.314 1.569 -0.881; C 2.619 1.368 -1.582; C 0.015 1.540 -1.472; C -0.298 1.385 -2.926; C -0.969 1.854 -0.425; C -2.431 2.066 -0.657; H -0.322 1.983 2.951; H -0.764 3.551 2.248; H -1.913 2.197 2.178; H 1.864 1.522 2.548; H 3.064 1.173 1.277; H 2.612 2.852 1.640; H 2.499 0.778 -2.501; H 3.353 0.863 -0.939; H 3.045 2.345 -1.866; H -1.293 0.945 -3.083; H -0.295 2.376 -3.408; H 0.446 0.760 -3.437; H -2.808 1.437 -1.475; H -3.020 1.857 0.246; H -2.608 3.117 -0.940; C -0.751 -1.676 -1.192; C -1.690 -1.374 -0.220; H -0.887 -1.367 -2.232; H -0.015 -2.473 -1.024; H -2.599 -0.817 -0.458; H -1.706 -1.932 0.726"}}, {"species": "Rh(C5Me5)(C2H4)⁻", "spin": "doublet", "⟨S²⟩_in_ωB97M-V": 0.76, "spins_relaxed": ["doublet", "quartet"], "starts_relaxed": {"by the learned potential": 28, "by DFT": 3}, "in_ωB97X-D3(BJ)": {"parts": [{"part": "Rh", "count": 1, "Hirshfeld_charge_e": 0.19, "Hirshfeld_spin": 0.78}, {"part": "C5Me5", "count": 1, "distances_Å": {"Rh–C": [2.279, 2.28, 2.288, 2.288, 2.294]}, "Hirshfeld_charge_e": -0.66, "Hirshfeld_spin": 0.18}, {"part": "C2H4", "count": 1, "distances_Å": {"Rh–C": [2.071, 2.071]}, "Hirshfeld_charge_e": -0.53, "Hirshfeld_spin": 0.03}], "angles_degrees": {"C2H4–Rh–C5Me5": [162]}, "zero_point_energy_eV": 7.438, "atoms_Å": "Rh 0.000 0.000 0.000; C -0.569 2.434 2.290; C -0.047 2.084 0.924; C 1.320 1.754 0.611; C 2.453 1.703 1.599; C 1.424 1.600 -0.805; C 2.681 1.326 -1.582; C 0.126 1.834 -1.374; C -0.210 1.828 -2.838; C -0.781 2.129 -0.301; C -2.228 2.504 -0.459; H -0.074 1.836 3.071; H -0.409 3.503 2.540; H -1.649 2.234 2.367; H 2.117 1.304 2.570; H 3.262 1.047 1.244; H 2.892 2.704 1.787; H 2.474 0.705 -2.467; H 3.414 0.779 -0.970; H 3.168 2.258 -1.934; H -1.255 1.521 -3.004; H -0.078 2.823 -3.307; H 0.426 1.117 -3.388; H -2.695 1.945 -1.285; H -2.800 2.269 0.452; H -2.361 3.584 -0.669; C 0.157 -1.987 -0.562; C -1.221 -1.656 -0.235; H 0.437 -2.172 -1.610; H 0.719 -2.627 0.138; H -1.970 -1.589 -1.040; H -1.648 -2.061 0.696"}}], "notes_on_the_results": {"doubts": ["In ωB97M-V, Rh(C2H4)⁻ is a mixture of spins (⟨S²⟩ is 0.53, against 0.00 for a pure singlet), and no energy is corrected for that."]}, "run_times": ["ωB97X-D3(BJ) relaxations of a neutral species, with its vibrations, and its single points in four functionals and with spin–orbit coupling, and its ions at that structure, its Hartree–Fock orbitals and its dipole in small fields, in PySCF, 2 runs (26 to 32 atoms): 2,906 to 3,374 s each on 16 vCPUs (AMD EPYC).", "search over the ions' shapes, conformers and spins, with the learned potential OrbMol-v2, 5 runs (6 to 32 atoms): 25 to 185 s each on 4 vCPUs (AMD EPYC, Intel Xeon).", "ωB97X-D3(BJ) relaxations of a cation, with its vibrations, and its single points in four functionals and with spin–orbit coupling, in PySCF, 2 runs (26 to 32 atoms): 1,688 to 2,882 s each on 16 vCPUs (AMD EPYC).", "ωB97X-D3(BJ) relaxations of an anion, with its vibrations, and its single points in four functionals and with spin–orbit coupling, in PySCF, 2 runs (26 to 32 atoms): 2,669 to 4,682 s each on 16 vCPUs (AMD EPYC).", "search over shapes, conformers and spins, with the learned potential OrbMol-v2 (7 atoms): 22 s on 4 vCPUs (AMD EPYC).", "ωB97X-D3(BJ) relaxations of a neutral species, with its vibrations, and its single points in four functionals and with spin–orbit coupling, and its ions at that structure, its Hartree–Fock orbitals and its dipole in small fields, in PySCF, 2 runs (6 to 7 atoms): 58 to 1,003 s each on 4 vCPUs (AMD EPYC).", "ωB97X-D3(BJ) relaxations of a cation, with its vibrations, and its single points in four functionals and with spin–orbit coupling, in PySCF, 2 runs (6 to 7 atoms): 63 to 447 s each on 4 vCPUs (AMD EPYC).", "ωB97X-D3(BJ) relaxations of an anion, with its vibrations, and its single points in four functionals and with spin–orbit coupling, in PySCF (7 atoms): 612 s on 4 vCPUs (AMD EPYC).", "ωB97X-D3(BJ) relaxations of a neutral species, with its vibrations, and its single points in four functionals and with spin–orbit coupling, and its ions at that structure, its Hartree–Fock orbitals and its dipole in small fields, in PySCF (25 atoms): 2,127 s on 8 vCPUs (AMD EPYC).", "ωB97X-D3(BJ) relaxations of a cation, with its vibrations, and its single points in four functionals and with spin–orbit coupling, in PySCF (25 atoms): 1,708 s on 8 vCPUs (AMD EPYC).", "ωB97X-D3(BJ) relaxations of an anion, with its vibrations, and its single points in four functionals and with spin–orbit coupling, in PySCF (25 atoms): 1,566 s on 8 vCPUs (AMD EPYC).", "ωB97X-D3(BJ) relaxations of an anion, in PySCF (6 atoms): 246 s on 4 vCPUs (Intel Xeon)."]}